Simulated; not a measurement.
{"material": "amorphous Si₄₉Ga₂₁Te₃₀", "family": "selector and phase-change alloys", "design": {"base": "Si", "second": "Te", "second_percent": 30, "third": "Ga", "third_percent": 21, "fourth": null, "fourth_percent": 0}, "nominal_atomic_percent": {"Ga": 21.0, "Si": 49.0, "Te": 30.0}, "method": "One cell of this glass, which learned potentials quenched from the melt and DFT then relaxed. One cell's values scatter about the glass's. The melts were cooled under a load, which was chosen to bring six trial glasses near their measured densities. So fast a quench leaves more disorder than a real glass has, and the composition may really crystallise or unmix. VASP then calculated the cells in r²SCAN+rVV10 at one k-point, without spin. A cell counts as relaxed if no force is over 0.15 eV/Å. A learned potential proposes how the ions follow a strain or a field, and directions in which it slides are pinned. That can leave one cell's modulus a fifth too high. The moduli are Voigt's averages, an upper bound. Neighbours are counted within 0.4 Å of the sum of their covalent radii but not across four-membered rings, and their means are over the atoms. The mean bond length averages each kind of bond's median. The formation energy is from the elements' crystals and molecules, whose runs had their own cutoff and k-meshes, with no correction. The electrons' responses are plain r²SCAN's. The spectrum is of independent electrons on a finer mesh, with the empty bands raised by HSE06's shift. Tauc's line is fitted where α is 100,000 to 400,000 per cm. The index is at 1550 nm, from that spectrum alone. The index leaves out the defects' absorption, below the Tauc gap or under 0.25 eV in r²SCAN. A nearly gapless cell's index can be a fifth from the others'.", "check_against_measurements": {"summary": "Against measurements on chalcogenide films and glasses, this method's mean error, and its root-mean-square error in a change, were: density 3% low and 4% (32 cases, and 1 with no value); Young's modulus 14% low and 20% (32 cases); index 7% high and 11% (18 cases); dielectric constant κ 4% high and 24% (8 cases, and 2 with no value); Tauc gap 22% low and 29% (27 cases). Over amorphous materials of all sorts, they were 1% high and 2% for 50 bond lengths, and 1% high and 13% for 53 coordination numbers. Between like materials the Tauc gap did no better than predicting no change. There were too few cases to judge dielectric constant κ. No formation energy or thermal conductivity was compared.", "properties": {"density": {"bar": "met", "least_change_taken_as_resolved": "10%"}, "Young's modulus": {"bar": "missed, with an error in a change of 20%, against a bar of 13% and 44% for predicting no change", "least_change_taken_as_resolved": "22%"}, "refractive index": {"bar": "missed, with an error in a change of 11%, against a bar of 3.5% and 22% for predicting no change", "least_change_taken_as_resolved": "13%"}, "mean bond length": {"bar": "missed, with an error in a change of 2.7% among films, against a bar of 2% and 22% for predicting no change", "least_change_taken_as_resolved": "4%"}, "mean coordination number": {"bar": "missed, with an error in a change of 13% (15% among films), against a bar of 10% and 69% for predicting no change", "least_change_taken_as_resolved": "17%"}}, "failed": {"Tauc gap, between like materials": "an error in a change of 29%, against a bar of 9% and 24% for predicting no change"}}, "atoms_in_the_cell": {"Ga": 20, "Si": 47, "Te": 29}, "density_g_per_cm3": 4.064, "youngs_modulus_gpa": 50.18, "mean_coordination": 3.542, "mean_bond_length_angstrom": 2.486, "formation_energy_ev_per_atom": 0.017, "bulk_modulus_gpa": 34.464, "shear_modulus_gpa": 19.955, "failures": [], "structure_from_the_learned_potential": {"cubic_cell_side_angstrom": 13.724, "positions_angstrom": {"Ga": [[2.565, 3.863, 2.553], [11.663, 10.469, 12.213], [8.48, 5.036, 0.269], [3.501, 12.03, 9.681], [13.151, 5.596, 3.102], [7.706, 0.261, 9.674], [6.014, 2.569, 3.376], [13.03, 13.012, 1.772], [0.237, 3.28, 5.999], [2.6, 11.816, 0.402], [6.594, 7.584, 7.78], [2.46, 6.395, 9.178], [4.331, 5.058, 5.797], [12.431, 12.993, 5.545], [11.285, 4.537, 11.242], [2.673, 3.983, 9.047], [4.486, 2.29, 11.079], [8.607, 10.129, 5.487], [3.806, 10.037, 3.262], [11.252, 1.319, 8.737]], "Si": [[4.36, 6.661, 7.573], [0.379, 7.06, 8.104], [11.942, 6.828, 11.535], [12.078, 6.048, 1.092], [11.964, 11.409, 7.287], [1.104, 6.669, 4.409], [11.247, 9.542, 2.526], [10.493, 8.304, 12.682], [1.244, 9.044, 7.158], [0.221, 10.8, 8.356], [12.464, 10.842, 0.868], [3.625, 8.875, 7.16], [10.541, 13.042, 4.041], [10.328, 8.37, 8.488], [3.405, 8.255, 10.462], [7.301, 11.38, 7.018], [6.822, 9.81, 8.707], [1.669, 9.385, 11.524], [8.396, 8.134, 11.702], [11.942, 8.694, 4.709], [3.162, 5.792, 3.871], [1.434, 10.327, 3.424], [9.99, 11.509, 10.752], [10.654, 12.654, 8.767], [7.942, 5.817, 11.762], [2.355, 11.605, 11.771], [8.67, 13.151, 7.6], [3.323, 6.982, 0.248], [4.75, 7.506, 12.189], [0.928, 10.173, 1.18], [2.96, 4.647, 0.301], [4.813, 9.801, 5.38], [10.713, 9.586, 6.493], [4.482, 9.886, 9.12], [12.409, 7.865, 9.516], [12.279, 1.58, 6.511], [8.818, 9.585, 9.907], [10.481, 7.733, 1.227], [1.418, 8.31, 13.606], [13.357, 9.812, 10.445], [13.577, 6.653, 13.164], [0.541, 8.85, 4.941], [13.666, 5.693, 6.232], [9.021, 0.494, 5.422], [9.183, 4.706, 10.129], [4.917, 3.712, 13.002], [5.691, 5.447, 11.605]], "Te": [[6.838, 8.207, 5.12], [5.455, 4.248, 9.385], [8.39, 13.029, 11.956], [0.13, 3.089, 3.27], [2.009, 1.956, 10.564], [7.207, 0.3, 3.733], [6.874, 2.963, 0.74], [9.18, 11.024, 3.047], [10.262, 2.692, 5.351], [2.84, 2.901, 6.607], [6.71, 4.255, 5.152], [8.734, 2.577, 8.816], [10.918, 3.969, 0.21], [4.523, 7.455, 2.439], [12.41, 2.296, 10.809], [5.13, 0.422, 9.364], [10.915, 0.751, 2.04], [3.689, 1.586, 2.932], [11.356, 6.182, 5.049], [5.126, 12.198, 6.08], [0.889, 12.781, 3.998], [9.001, 6.194, 7.973], [1.08, 4.567, 12.332], [1.56, 12.902, 8.099], [0.139, 12.888, 11.887], [1.239, 0.488, 0.369], [8.441, 6.709, 2.237], [6.469, 9.207, 12.958], [4.843, 11.733, 1.661]]}}, "structure_relaxed_by_dft": {"cubic_cell_side_angstrom": 13.788, "positions_angstrom": {"Ga": [[2.513, 3.919, 2.601], [11.761, 10.532, 12.278], [8.577, 5.019, 0.259], [3.59, 12.059, 9.812], [13.218, 5.63, 3.093], [7.721, 0.252, 9.811], [6.006, 2.573, 3.409], [12.987, 13.107, 1.785], [0.181, 3.291, 5.99], [2.527, 11.93, 0.448], [6.679, 7.611, 7.808], [2.465, 6.473, 9.205], [4.328, 5.081, 5.806], [12.477, 12.985, 5.563], [11.358, 4.615, 11.267], [2.713, 3.986, 8.952], [4.394, 2.342, 11.246], [8.691, 10.15, 5.519], [3.799, 10.12, 3.283], [11.226, 1.306, 8.701]], "Si": [[4.392, 6.757, 7.551], [0.363, 7.09, 8.118], [12.037, 6.885, 11.538], [12.229, 6.058, 1.019], [12.041, 11.441, 7.34], [1.091, 6.719, 4.426], [11.311, 9.589, 2.514], [10.57, 8.331, 12.698], [1.252, 9.097, 7.191], [0.216, 10.832, 8.442], [12.476, 10.915, 0.88], [3.63, 8.996, 7.26], [10.521, 12.996, 4.138], [10.4, 8.41, 8.523], [3.486, 8.295, 10.531], [7.413, 11.378, 7.098], [6.903, 9.828, 8.781], [1.718, 9.434, 11.561], [8.45, 8.125, 11.753], [12.019, 8.765, 4.719], [3.165, 5.888, 3.889], [1.428, 10.384, 3.42], [10.06, 11.535, 10.831], [10.71, 12.671, 8.83], [7.977, 5.824, 11.835], [2.347, 11.684, 11.855], [8.707, 13.171, 7.731], [3.328, 7.083, 0.31], [4.767, 7.529, 12.305], [0.878, 10.244, 1.186], [2.968, 4.762, 0.362], [4.826, 9.805, 5.409], [10.797, 9.618, 6.533], [4.589, 9.928, 9.231], [12.485, 7.927, 9.537], [12.291, 1.536, 6.467], [8.89, 9.596, 9.986], [10.623, 7.756, 1.182], [1.427, 8.399, 13.674], [13.448, 9.848, 10.517], [13.704, 6.714, 13.139], [0.548, 8.914, 4.957], [13.703, 5.722, 6.241], [9.012, 0.372, 5.548], [9.208, 4.729, 10.194], [4.919, 3.763, 13.181], [5.705, 5.458, 11.752]], "Te": [[6.884, 8.226, 5.161], [5.425, 4.289, 9.489], [8.521, 13.122, 12.071], [0.076, 3.098, 3.278], [1.951, 1.886, 10.353], [7.022, 0.183, 3.996], [6.912, 2.95, 0.792], [9.184, 11.004, 3.046], [10.227, 2.616, 5.333], [2.835, 2.935, 6.516], [6.72, 4.225, 5.22], [8.67, 2.59, 8.914], [11.064, 3.964, 0.134], [4.551, 7.545, 2.484], [12.572, 2.433, 10.596], [5.118, 0.477, 9.45], [10.822, 0.753, 2.171], [3.68, 1.645, 2.9], [11.413, 6.237, 5.041], [5.232, 12.225, 6.154], [0.858, 12.857, 3.989], [9.098, 6.212, 8.029], [1.336, 4.814, 12.199], [1.731, 12.81, 8.048], [0.1, 12.942, 11.839], [1.072, 0.538, 0.282], [8.615, 6.695, 2.236], [6.529, 9.223, 13.017], [4.818, 11.812, 1.645]]}}, "run_times": ["melt and quench on a learned NEP in LAMMPS, and an anneal on PET-MAD-S 1.6, 6 runs (96 to 104 atoms): 1,463 to 1,993 s each on 4 vCPUs (AMD EPYC).", "r²SCAN+rVV10 relaxation in VASP, 6 runs (96 to 104 atoms): 450 to 1,247 s each on 16 vCPUs (AMD EPYC, Intel Xeon).", "r²SCAN response to a field in VASP, with no result: 97 s on 16 vCPUs (AMD EPYC).", "r²SCAN+rVV10 elastic constants in VASP, 6 runs (96 to 104 atoms): 597 to 1,103 s each on 16 vCPUs (AMD EPYC, Intel Xeon).", "HSE06 levels in VASP, 4 runs (96 to 104 atoms): 101 to 266 s each on 16 vCPUs (AMD EPYC).", "r²SCAN optical spectrum in VASP, 4 runs (96 to 104 atoms): 439 to 712 s each on 16 vCPUs (AMD EPYC).", "r²SCAN response to a field in VASP, 3 runs (96 to 104 atoms): 2,242 to 5,385 s each on 16 vCPUs (AMD EPYC).", "r²SCAN+rVV10 force constants in VASP, 3 runs (96 to 104 atoms): 390 to 596 s each on 16 vCPUs (AMD EPYC, Intel Xeon)."]}